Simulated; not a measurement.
{"formula": "Na2AgF4", "space_group": "P2_1/c", "property": "lattice thermal conductivity", "of": {"temperature_K": 600}, "method": {"name": "the phonons' Boltzmann equation with three-phonon, four-phonon and isotope scattering but none by spins, and wave-like tunnelling between branches, on forces from r²SCAN", "program": "The DFT code, phono3py 4.13 and FourPhonon 1.3, with our own scripts for the force constants", "known_error": "In our tests near 300 K, some in PBEsol, crystals that were too anharmonic for this method or had imaginary modes came out at 0.3 to 4 times the measured value."}, "notes": ["The crystal is taken as perfectly ordered, and any mixing of its elements on one kind of site, as in a solid solution, would usually lower the conductivity, and greatly if their masses differ widely.", "The forces are those of the antiferromagnetic state that was calculated, at 0 K. Heat that the spins carry is left out, and so is their scattering of phonons. That scattering would lower the lattice's part, above all where the spins are disordered. In our test at 300 K, MnF₂, MnO and MnTe, and NiO and Fe₂O₃ with a U, came out at 0.7 to 1.4 times their measured conductivities, but Cr₂O₃ at 3.4 times.", "An element's sites are numbered in the order in which the structure lists them.", "Wavevectors q are in the reciprocal axes of the conventional cell.", "The remaining notes are on the crystal's structure and ground state.", "r²SCAN can choose the wrong magnetic order, or give one to a crystal that really has none."], "caution": "Some of these results are doubtful; see the notes after them.", "structure": {"cell": {"a": 3.305, "b": 10.306, "c": 6.121, "beta": 114.6}, "sites": [["Na", "4e", 0.257, 0.1496, 0.5343], ["Ag", "2a", 0, 0, 0], ["F", "4e", 0.0243, 0.6716, 0.6857], ["F", "4e", 0.4277, 0.5607, 0.2053]], "relaxed_in": "r²SCAN", "starting_structure": "a calculated one from the Materials Project"}, "values": {"conductivity_W_per_m_K": null}, "ground_state": {"method": "r²SCAN", "program": "dft", "energy_above_hull_meV_per_atom": 0, "magnetic_order": "antiferromagnetic"}, "notes_on_the_results": {"notes": ["Those differ slightly, which adds to the error of any difference between the runs, and can by itself fail a check.", "The conductivity isn't settled, since in displacements as large as thermal motion's at 600 K the cubic forces are 36.4% of the harmonic ones, and we trust force constants of the lattice at rest only up to 30%. The fitted force constants give no imaginary phonon.", "Its phonons' widths are on average 12.5% of their frequencies, where we trust this perturbation theory only up to 8%. Without four-phonon scattering, whose calculated rates are unsure once they are so high, the mean width would be 7.3%. The solution itself came to 1.42 W/(m K), as a mean over directions. That and the figures below may be far off, and count as no values. In our tests, crystals that were too anharmonic mostly came out at 0.4 to 0.9 times their measured conductivities, but CuI at 4 times. The force constants were fitted to the forces in 48 randomly displaced supercells, with Born charges found by perturbation theory with PBEsol+U, on the crystal as relaxed in that, with a U of 5 eV on Ag.", "By direction, the solution came to 1.50 W/(m K) along a, 1.14 along b and 1.41 along c, and its principal values are 1.14, 1.30 and 1.83. The lowest lies along b.", "The heat capacity is 2.97 MJ/(m³ K). In displacements as large as classical thermal motion's, the cubic forces are 36% of the harmonic ones. The strongest bonds set that figure, which says little of a loosely held atom. Over all the modes, most of which carry little heat, the phonons' widths are on average 12.5% of their frequencies, and would be 7.3% without four-phonon scattering. Four-phonon collisions make 22% of the scattering of those that carry the heat.", "Half of the heat is carried by phonons below 48 cm⁻¹, and nine tenths below 159, in a spectrum that reaches 477 and whose widest gap runs from 366 to 407. Half is carried by free paths of over 5.1 nm, in modes that hold 1.3% of the heat capacity. Half is carried by phonons that are faster than 2.0 km/s, and half by those that live longer than 2.2 ps. These medians follow whichever modes still carry the heat, so more scattering can raise them.", "By frequency, in steps of 25 cm⁻¹ from zero, the shares of the heat are 18, 34, 20, 7, 5, 4, 3, 2 and 2%, with 5% above 225. By branch, counted from the lowest at each wavevector, the first 6 carry 22, 22, 14, 10, 6 and 3%, and the other 36 together 22%.", "These are the 8 modes with the largest shares of the heat on this mesh of 525 wavevectors, each with its number of equivalent wavevectors, its frequency, speed and lifetime, and their joint share: branch 2 at q = (1/15, 0, −1/7), ×2, 18 cm⁻¹, 2.7 km/s, 32 ps, 4.0%; branch 3 at q = (0, 1/5, 0), ×2, 26 cm⁻¹, 3.9 km/s, 11 ps, 2.4%; branch 4 at q = (0, 0, 1/7), ×2, 41 cm⁻¹, 4.8 km/s, 5.4 ps, 2.2%; branch 3 at q = (1/15, 0, 0), ×2, 33 cm⁻¹, 4.5 km/s, 5.5 ps, 1.8%; branch 3 at q = (1/15, 1/5, 0), ×4, 40 cm⁻¹, 4.0 km/s, 4.2 ps, 1.8%; branch 4 at q = (0, 1/5, 1/7), ×4, 47 cm⁻¹, 4.2 km/s, 3.3 ps, 1.7%; branch 1 at q = (0, 1/5, 0), ×2, 10 cm⁻¹, 1.6 km/s, 43 ps, 1.5%; branch 1 at q = (1/15, 1/5, 0), ×4, 21 cm⁻¹, 2.2 km/s, 9.9 ps, 1.4%. The modes nearest Γ also stand for the longer waves that the mesh misses, so their shares, and those of the lowest frequencies, depend on the mesh. The four-phonon rates are sampled at random, so the lifetime and share of a mode that is scattered mostly that way can be far off.", "It would be 22% higher without four-phonon scattering, the same with one isotope of each element, and 1% lower by relaxation times, which treat every collision as resisting the flow. Tunnelling between modes gives 34% of it, or 0.48 W/(m K), which is left out of the shares of the heat above. Our own correction for the longest sound waves, which phono3py's mesh samples poorly, gives 8% of the conductivity. In grains of 100 nm, whose walls scatter every phonon, it is 1.31 W/(m K), or 92% as much. That includes 0.48 W/(m K) of tunnelling, which was calculated again with the walls' scattering added to the modes' widths. Of the heat in those grains, tunnelling aside, half is carried below 55 cm⁻¹ and nine tenths below 170, and the lowest three branches carry 55%. With tunnelling, the conductivity within such a grain is 1.42 W/(m K) along a, 1.05 along b and 1.28 along c. Tunnelling isn't calculated again for the mean values without four-phonon scattering and with one isotope of each element, but is held at 0.48 W/(m K).", "By the fitted force constants, the lowest optical mode at Γ is 35 cm⁻¹, moving the atoms mostly along a, with 56% of its kinetic energy on Ag, 27% on F (14% on F1 and 14% on F2) and 17% on Na; and the lowest mode of the waves that double the cell, at q = (0, 1/2, 0), is 24 cm⁻¹, moving the atoms mostly along a, with 51% of its kinetic energy on Ag, 31% on F (15% on F1 and 15% on F2) and 18% on Na. Under 40 cm⁻¹ the fit can be off by tens of cm⁻¹, and can hide a weak instability. A mode can be low because its atoms are heavy, so these shares needn't show which atom is held most loosely.", "At 600 K its phonons are strongly damped. Heat then also shifts their frequencies, which is left out, and can change the value by a third or more.", "A separate calculation of its harmonic spectrum, by frozen waves, found no imaginary mode at its own wavevectors.", "The remaining notes are on the crystal's structure and ground state.", "Without a U, the gap in r²SCAN of a compound with moments on an open d shell can be several times too narrow."]}, "run_times": {"this_property": ["Drawing of randomly displaced supercells: 3 s on 4 vCPUs (AMD EPYC).", "r²SCAN single point, 51 runs (spin-polarised): from 25 s (84 atoms, 2×2×2 k-mesh) to 3.1 min (140 atoms, 12 k-points) on 16 vCPUs, summing to 58 min.", "r²SCAN single point, 2 runs (112 atoms, spin-polarised): 4.2 min (6 k-points) and 4.8 min (2×2×2 k-mesh) on 16 vCPUs (AMD EPYC).", "r²SCAN single point (112 atoms, 6 k-points, spin-polarised): 19 min on 32 vCPUs (Intel Xeon).", "PBEsol+U single point, 2 runs (28 atoms, 32 k-points, spin-polarised): 21 s each on 4 vCPUs (AMD EPYC).", "PBEsol+U single point (28 atoms, 96 k-points, spin-polarised): 17 s on 16 vCPUs (AMD EPYC).", "PBEsol+U search for the lowest filling of the orbitals (28 atoms, 10 k-points, spin-polarised, light settings): 23 s on 4 vCPUs (AMD EPYC).", "PBEsol+U relaxation (28 atoms, 32 k-points, spin-polarised, 6 steps): 16 s on 16 vCPUs (AMD EPYC).", "PBEsol+U single point with band energies, 2 runs (28 atoms, 96 k-points, spin-polarised): 19 s (bands at 21 k-points) and 30 s (bands at 86 k-points) on 16 vCPUs (AMD EPYC).", "PBEsol+U DFPT permittivity and Born charges with their ground state (28 atoms, 48 k-points, further k-points of its own for the field's response, spin-polarised): 76 s on 16 vCPUs (AMD EPYC).", "phono3py and FourPhonon, phonon Boltzmann transport with three-phonon scattering and randomly sampled four-phonon processes, after a fit of force constants to given forces (14 atoms, 525 three-phonon q-points): 5.1 min on 16 vCPUs (Intel Xeon).", "Together these used 30 vCPU-hours."]}}